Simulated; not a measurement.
{"formula": "Sc3Ag2Sn4", "space_group": "C2/m", "property": "Bader charges", "method": {"name": "r²SCAN, with Bader's analysis of the density", "program": "our DFT code", "known_error": "In our tests on over 100 crystals, our DFT code's and VASP's mean charges of an element differed by 0.01 e in the median, and by about 0.3 e at most, in perchlorates, where our DFT code's match a calculation with all the electrons."}, "notes": ["Sites are numbered by element in the order of the structure's list, and are given only where an element's atoms differ by 0.05 e or more.", "A Bader charge is not an oxidation state: in a salt it's usually smaller, and in an alloy it also counts how the atoms share the space.", "Our own script averages the atoms' charges, and gives any maximum of the density on a bond between two like atoms of a non-metal or metalloid to those atoms.", "Electrons between the atoms, as in an electride, count as an atom's unless the density has a maximum there.", "The values leave out spin–orbit coupling."], "values": {"mean_charges_e": {"Sc": 1.49, "Ag": -0.56, "Sn": -0.84}, "charges_of_unlike_sites_e": {"Sn1": -0.54, "Sn2": -1.14}, "mean_basin_volumes_Å3": {"Sc": 12.8, "Ag": 22.2, "Sn": 30.6}}, "structure": {"cell": {"a": 15.882, "b": 4.312, "c": 6.603, "beta": 114.84}, "sites": [["Sc", "2a", 0, 0, 0], ["Sc", "4i", 0.1221, 0, 0.6095], ["Ag", "4i", 0.3131, 0, 0.0221], ["Sn", "4i", 0.2138, 0, 0.2961], ["Sn", "4i", 0.497, 0, 0.71]], "relaxed_in": "r²SCAN", "starting_structure": "a calculated one from the Alexandria database"}, "ground_state": {"method": "r²SCAN", "program": "our DFT code", "energy_above_hull_meV_per_atom": 83, "magnetic_order": "none"}, "run_times": {"this_property": ["Our DFT code, r²SCAN single point with Bader charges (9 atoms, 480 k-points): 15 s on 16 vCPUs (AMD EPYC)."]}}